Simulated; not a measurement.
{"formula": "LiNpSb2O8", "space_group": "Cmmm", "property": "Bader charges", "method": {"name": "r²SCAN+U (U = 1 eV on Np), with Bader's analysis of the density", "program": "our DFT code", "known_error": "In our tests on over 100 crystals, our DFT code's and VASP's mean charges of an element differed by 0.01 e in the median, and by about 0.3 e at most, in perchlorates, where our DFT code's match a calculation with all the electrons."}, "notes": ["Sites are numbered by element in the order of the structure's list, and are given only where an element's atoms differ by 0.05 e or more.", "A Bader charge is not an oxidation state: in a salt it's usually smaller, and in an alloy it also counts how the atoms share the space.", "Our own script averages the atoms' charges, and gives any maximum of the density on a bond between two like atoms of a non-metal or metalloid to those atoms.", "The values leave out spin–orbit coupling.", "The remaining notes are on the crystal's structure and ground state.", "The ground state's moments on neptunium are the spins alone, without the orbital moments that spin–orbit coupling brings. The real moments on neptunium, and their order, may be quite different, or they may vanish.", "r²SCAN+U can choose the wrong magnetic order, or give one to a crystal that really has none."], "values": {"mean_charges_e": {"Li": 0.92, "Np": 2.77, "Sb": 3.05, "O": -1.22}, "charges_of_unlike_sites_e": {"O1": -1.24, "O2": -1.28, "O3": -1.19}, "mean_basin_volumes_Å3": {"Li": 3.2, "Np": 15.1, "Sb": 9.2, "O": 14.2}}, "structure": {"cell": {"a": 6.787, "b": 7.252, "c": 6.127}, "sites": [["Li", "2a", 0, 0, 0], ["Np", "2d", 0, 0, 0.5], ["Sb", "4l", 0, 0.5, 0.2425], ["O", "4i", 0, 0.3191, 0], ["O", "4j", 0, 0.3221, 0.5], ["O", "8o", 0.2078, 0, 0.2552]], "relaxed_in": "r²SCAN+U (U = 1 eV on Np)", "starting_structure": "a calculated one from the Alexandria database"}, "ground_state": {"method": "r²SCAN+U", "program": "our DFT code", "energy_above_hull_meV_per_atom": 50, "magnetic_order": "antiferromagnetic"}, "run_times": {"this_property": ["Our DFT code, r²SCAN+U single point with Bader charges (24 atoms, 128 k-points, spin-polarised): 29 s on 16 vCPUs (Intel Xeon)."]}}